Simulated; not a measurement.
{"formula": "Ba3AuIn2", "space_group": "C2/c", "property": "relaxed structure and formation energy", "method": {"name": "r²SCAN", "program": "dft", "known_error": "On alloys and other crystals with few anions or none in our tests, it missed measured formation enthalpies by 0.05 eV per atom and volumes by 1.5% on average. Its competing phases and elements may have used any of our builds. Put on one zero, their energies agreed within 0.13 meV per atom in nine of ten, but about one magnetic run in fifty ended in another state."}, "notes": ["DFT took every step of the relaxation. No distortion of lower symmetry was looked for, except any that an order of spins or orbitals brings, so the crystal may be unstable against one.", "The values with spin–orbit coupling rest on a further run, with no atom moved. All the others leave it out.", "The hull is built from a list of measured and predicted phases of these elements, in the same method. Most of those were relaxed by a learned potential and then loosely by DFT, which in a few left the potential's cell as it was.", "In our tests the cohesive energies of 22 transition metals missed by 0.4 eV per atom on average, and a compound carries its elements' errors in proportion.", "The states at the Fermi level are averaged over about 0.1 eV.", "A label such as Ba1 counts that element's sites, in the structure's order.", "The formation energy is relative to bcc Ba, fcc Au and tetragonal In.", "Our list of phases has no other structure of this formula, so none was compared."], "caution": "Some of these results are doubtful; see the notes after them.", "values": {"formation_energy_eV_per_atom": -0.59, "energy_above_hull_meV_per_atom": 59, "cohesive_energy_eV_per_atom": 2.98, "band_gap_eV": 0.0, "states_at_fermi_level_per_eV_per_atom": 0.64, "unenhanced_sommerfeld_coefficient_mJ_per_K2_per_mol_of_atoms": 1.51, "density_g_per_cm3": 5.98, "volume_Å3_per_atom": 38.81, "magnetic_order": "none", "formation_energy_with_spin_orbit_eV_per_atom": -0.594, "band_gap_with_spin_orbit_eV": 0.0, "states_at_fermi_level_with_spin_orbit_per_eV_per_atom": 0.64, "dimensions_of_bonding": 3, "is_polar": false, "nearest_neighbours_Å": {"Au–In": 2.88, "Ba–Au": 3.4}, "neighbours": {"Ba1": "3 Au (1 at 3.43 and 2 at 3.81 Å), 4 In (2 at 3.62 and 2 at 3.75 Å) and 6 Ba (4 at 4.31 and 2 at 4.41 Å)", "Ba2": "2 Au at 3.40 and 3.77 Å, 5 In at 3.56 to 3.87 Å and 6 Ba at 4.13 to 4.51 Å", "Au": "2 In at 2.88 Å (122° apart) and 7 Ba at 3.40 to 3.81 Å", "In": "1 Au at 2.88 Å, 1 In at 2.90 Å (Au–In–In 122°) and 7 Ba at 3.56 to 3.87 Å"}, "lowest_mixture_of_other_formulas": [{"formula": "BaIn", "space_group": "Cmcm", "share_of_atoms": 0.667, "formation_energy_eV_per_atom": -0.579, "structure_is_from": "the Materials Project"}, {"formula": "BaAu", "space_group": "Pnma", "share_of_atoms": 0.333, "formation_energy_eV_per_atom": -0.789, "structure_is_from": "the Materials Project"}], "energy_above_that_mixture_meV_per_atom": 59}, "structure": {"cell": {"a": 11.27, "b": 11.903, "c": 7.289, "beta": 107.71}, "sites": [["Ba", "4e", 0, 0.0967, 0.25], ["Ba", "8f", 0.1602, 0.3883, 0.067], ["Au", "4e", 0, 0.8089, 0.25], ["In", "8f", 0.1671, 0.3085, 0.5852]], "relaxed_in": "r²SCAN", "before_relaxation": {"source": "a calculated one from the Alexandria database", "space_group": "C2/c", "cell": {"a": 11.301, "b": 12.133, "c": 7.273, "beta": 108.47}, "sites": [["Ba", "4e", 0, 0.0979, 0.25], ["Ba", "8f", 0.1621, 0.3884, 0.0679], ["Au", "4e", 0, 0.8106, 0.25], ["In", "8f", 0.167, 0.3119, 0.5823]]}}, "notes_on_the_results": {"notes": ["Started from a learned potential's guess instead, DFT relaxes the crystal into another form, which isn't clearly lower.", "No moments survive from a start with parallel spins."]}, "run_times": {"relaxation_and_ground_state": ["The learned potential PET-MAD, first guess at the structure, which DFT may not use (12 atoms): 16 s on 4 vCPUs (AMD EPYC).", "r²SCAN single point, 5 runs (12 atoms): from 17 s (75 k-points, light settings) to 27 s (24 k-points, spin-polarised) on 4 vCPUs (AMD EPYC), summing to 1.7 min.", "r²SCAN single point, 8 runs (spin-polarised, light settings): from 11 s (12 atoms, 75 k-points) to 53 s (24 atoms, 40 k-points) on 16 vCPUs (AMD EPYC), summing to 3.5 min.", "r²SCAN relaxation, 5 runs (12 atoms): from 11 s (40 k-points, 4 steps) to 26 s (90 k-points, 6 steps) on 16 vCPUs (AMD EPYC), summing to 95 s.", "r²SCAN single point with band energies (12 atoms, 96 k-points, bands at 152 k-points): 29 s on 16 vCPUs (AMD EPYC).", "r²SCAN single point with density of states (12 atoms, 48 k-points, 384-point k-mesh for the density of states): 20 s on 16 vCPUs (AMD EPYC).", "r²SCAN+SOC single point with density of states (12 atoms, 48 k-points, 384-point k-mesh for the density of states): 87 s on 16 vCPUs (AMD EPYC).", "Together these used 2.1 vCPU-hours."]}}